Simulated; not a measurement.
{"film": "amorphous In–Ga–Zn oxide (In:Ga:Zn = 4:1:1)", "defect": "one added H", "method": "Plane-wave PAW DFT in VASP 6.6.1, with the potentials In_d, Ga_d_GW, Zn, O and H, at 450 eV, in a periodic amorphous cell of about 72 metal atoms, made self-consistent at the one k-point (¼, ¼, ¼). Each run begins with a rough one in PBEsol, which in a charged cell gives a BRMIX warning, as it starts from neutral atoms. Every run is a single point at a structure that r²SCAN relaxed in our DFT code, in a cell that a learned potential had quenched. A defect's structure is a minimum from a search about one site. It needn't be the lowest there, nor its charge the stable one. The cell has one defect for about 100 O, and a uniform background cancels any charge. Its O are matched to the perfect film's by the least movement, which also names any vacant site, and a distance from the defect is from the nearest of that site and its H. r²SCAN and LAK are meta-GGAs, and HSE06 is a screened hybrid. A quadrupole coupling, as NMR sees it, is C_Q = eQV_zz/h, where V_zz is the largest principal value in size of the electric field gradient at the nucleus, with the atoms at rest and no spin. η is that tensor's asymmetry, from 0 to 1, and near 1 the sign of C_Q means little. Q is 2.85783 for ²H, −25.58 for ¹⁷O, 772 for ¹¹⁵In, 107 for ⁷¹Ga and 122 for ⁶⁷Zn, in mb (Pyykkö, Mol. Phys. 116, 1328, 2018), the last good to 8%. The cores are frozen, so their polarisation is left out. The atoms described are any H, any hydroxyl's O, the nearest metal to any H on metal and, where electrons are trapped, the nearby metal or pair of metals whose spheres gain most s electrons in r²SCAN. Beside an H, those must also match the metals that hold the electrons in our DFT code. If that leaves no O or no metal, the most changed one is added, which is that within 4 Å whose 1s level the defect moves most, up or down. In, Ga and Zn count as bonded to O within 2.65, 2.35 and 2.5 Å, and to H within 2.45, 2.2 and 2.25, and H to O within 1.3.", "film's_making": "The film is modelled by 7 cubic, periodic and stoichiometric cells of 174 atoms, with no surface and no hydrogen of their own. A learned potential cooled each from a melt, at 10 K/ps from 1,900 to 700 K, at no pressure. 1 more of this film's cells was dropped for beginning to crystallise. r²SCAN relaxed the cells to zero pressure, though a cube keeps a shear stress of about 1 GPa, and aged them: it put a vacancy (neutral, and +2) or a proton at each O, or a hydride beside each metal atom, relaxed, undid that and relaxed again, and kept any form that was over 0.04 eV lower with no O–O or metal–metal bond. A wider search can still find lower ones. A sputtered or ALD film isn't made so, and its structure may differ.", "known_errors": "Against PySCF's r²SCAN with all electrons in 11 small molecules, the gradients at In, Ga and Zn were on average 10 to 12% too small with the usual potentials, and 2 to 4% with semicore ones, which free the next s and p shells. With either they were about 4% too small at O, and 3% too large at H. In four cells of amorphous InGaZnO₄, semicore potentials raised In's by 10%, Ga's by 9% and Zn's by 4%. No value here is corrected for that. In five defects' cells with the usual potentials, a cutoff of 600 eV or four k-points moved an element's in r²SCAN by under 1% on average. No larger cell was tried, and no second code has repeated a film.", "lab_check": "Against seven measured couplings of Zn, Ga and O in crystalline oxides and hydroxides, r²SCAN's median miss was 20%, which misses our bar of 15%, LAK's 20% and HSE06's 18%. r²SCAN's were 20 to 26% too small at three Ga, 43% at the one Zn, and up to 17% too large at three O. With semicore potentials, which we tried afterwards, its median miss was 18%. We found none at In or H, or in a film.", "series": "Quadrupole couplings: added H atoms in amorphous In–Ga–Zn oxide (In:Ga:Zn = 4:1:1)", "cell": {"name": "cell 3, site 84", "atoms_with_no_defect": "In48 Ga12 Zn12 O102", "side_Å": 13.18, "film's_density_g/cm³": 6.37}, "charge": "+1", "hydrogen_is": "a hydroxyl", "atoms_within_4_Å_of_the_defect_or_described_below,_by_their_numbers_in_this_cell,_xyz_in_Å": "H 174: 0.00 0.00 0.00; O 172: 0.60 -0.79 0.10; O 121: -0.85 1.58 -0.13; Zn 66: -0.17 -1.98 1.54; O 162: -1.32 -0.54 -2.19; In 34: 0.13 -1.94 -1.77; Ga 59: -1.38 1.25 -1.88; In 36: 2.45 0.54 0.86; O 109: 2.14 1.92 -0.58; In 16: -1.94 1.66 1.58; O 104: 0.10 1.85 2.39; O 106: -2.00 -2.26 1.09; In 8: 0.51 3.18 -0.55; O 127: 2.05 -0.48 2.59; O 147: -3.30 0.37 0.46; O 86: -0.09 2.43 -2.46; O 84: -2.03 -0.13 2.82; In 22: 0.15 0.28 3.77; Ga 58: -3.35 -1.02 1.61; O 77: -0.22 -3.76 -0.87; O 136: 1.71 -1.72 -3.04; O 75: 3.92 -0.50 -0.27", "nuclei": [{"nucleus": "²H of atom 174", "is": "a hydroxyl's H", "neighbours_(and_how_many_O_each_metal_has)": "nearest O at 0.992 and 1.80 Å; its O has Zn at 2.02 Å (4 O), In at 2.25 Å (5 O), In at 2.40 Å (5 O)", "C_Q_MHz": {"r²SCAN": 0.216, "LAK": 0.215, "HSE06": 0.217}, "η": {"r²SCAN": 0.03, "LAK": 0.03, "HSE06": 0.03}}, {"nucleus": "¹⁷O of atom 172", "is": "a hydroxyl's O", "neighbours_(and_how_many_O_each_metal_has)": "Zn at 2.02 Å (4 O), In at 2.25 Å (5 O), In at 2.40 Å (5 O); H at 0.992 Å", "from_the_defect_Å": 0.99, "in_the_perfect_film": "Zn at 2.00 Å (4 O), In at 2.11 Å (5 O), In at 2.36 Å (5 O), In at 2.41 Å (5 O)", "moved_from_there_Å": 1.05, "in_the_perfect_film_in_r²SCAN": {"C_Q_MHz": -0.93, "η": 0.73}, "C_Q_MHz": {"r²SCAN": -4.35, "LAK": -4.64, "HSE06": -4.37}, "η": {"r²SCAN": 0.23, "LAK": 0.2, "HSE06": 0.24}}, {"nucleus": "⁷¹Ga of atom 59", "is": "the most changed metal within 4 Å", "neighbours": "O at 1.81, 1.82, 1.85 and 1.86 Å; nearest metal In at 3.02 Å", "from_the_defect_Å": 2.65, "in_the_perfect_film": "O at 1.83, 1.83, 1.86 and 1.86 Å; nearest metal In at 2.92 Å", "moved_from_there_Å": 0.37, "in_the_perfect_film_in_r²SCAN": {"C_Q_MHz": -16.6, "η": 0.58}, "C_Q_MHz": {"r²SCAN": 17.5, "LAK": 17.4, "HSE06": 18.1}, "η": {"r²SCAN": 0.74, "LAK": 0.74, "HSE06": 0.74}}], "other_atoms_within_4_Å": {"columns": "the atom (and its neighbours), its distance from the defect in Å, C_Q in MHz in the perfect film in r²SCAN, the same here in r²SCAN, LAK and HSE06, and η here in r²SCAN", "rows": ["O 121 (In2Ga) 1.80 4.56 -2.87 -2.65 -3.01 0.87", "Zn 66 (4 O) 2.51 22.9 21.0 21.3 21.2 0.76", "O 162 (In2Ga) 2.61 5.19 4.77 4.30 5.08 0.36", "In 34 (5 O) 2.63 -117 193 193 204 0.31", "In 36 (5 O) 2.65 -326 -362 -361 -382 0.41", "O 109 (In3) 2.93 5.82 4.84 4.40 5.11 0.67", "In 16 (5 O) 3.01 209 -288 -286 -304 0.79", "O 104 (In3) 3.02 2.73 3.20 2.96 3.42 0.56", "O 106 (Ga2Zn) 3.21 3.48 4.14 3.88 4.33 0.41", "In 8 (5 O) 3.27 292 312 308 326 0.46", "O 127 (In4) 3.34 -2.69 -2.59 -2.39 -2.76 0.43", "O 147 (In2Ga) 3.36 4.63 4.75 4.39 5.00 0.33", "O 86 (In2Ga) 3.46 4.38 4.44 4.05 4.67 0.49", "O 84 (In3Ga) 3.48 -1.47 -1.55 -1.54 -1.54 0.81", "In 22 (6 O) 3.78 -255 -259 -257 -272 0.33", "Ga 58 (5 O) 3.86 13.0 15.0 15.1 15.5 0.69", "O 77 (In3) 3.86 5.40 5.16 4.70 5.43 0.94", "O 136 (InGaZn) 3.89 5.73 5.81 5.31 6.08 0.51", "O 75 (In2Zn2) 3.96 -2.29 -2.32 -2.20 -2.44 0.35"]}, "run_times": ["r²SCAN ground state, with core levels and field gradients, in VASP, 2 runs (174 to 175 atoms): 542 to 561 s each on 16 vCPUs (AMD EPYC, Intel Xeon).", "LAK ground state, with core levels and field gradients, in VASP (175 atoms): 529 s on 16 vCPUs (AMD EPYC).", "HSE06 ground state, with core levels and field gradients, in VASP (175 atoms): 3,237 s on 16 vCPUs (AMD EPYC)."]}